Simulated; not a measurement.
{"formula": "Rb2Pt(CN)4", "space_group": "Imma", "property": "point defect", "of": {"defect": "Sr on Rb's site", "site": ["Rb", "4e", 0, 0.25, 0.7221]}, "method": {"name": "HSE06 supercell at one k-point, with the atoms held where r²SCAN left them after a search in PBEsol, and corrected for its size", "program": "VASP 6.6.1, with our DFT code for the band gap and the permittivities, and pydefect 0.10.1 for the correction"}, "notes": ["Charges from +1 to −1 were calculated, in a supercell of 66 atoms whose images lie 11.2 Å apart. There, at one mean-value k-point, away from Γ, VASP relaxed eleven defect structures with PBEsol, and then, with r²SCAN, the best at each charge that the defect held. A relaxation stops, often at its first step in the second functional, once it is predicted to gain under 4 meV more in the first or 8 meV in the second, and that gain is counted. One that runs out of steps may have up to 50 meV left. The size correction (after Kumagai and Oba) uses a static permittivity of 4.6 to 5.6 by axis. Of two sites it is on the one that is lowest at a charge of +1, by 0.63 eV in PBEsol. Its other charges were started only there, and on another site its levels may differ.", "Only the nearest neighbours are listed, so longer bonds may be left out.", "In such a compound of Pt, HSE06's gap may be too wide as well as too narrow, and the levels' depths err with it.", "The remaining notes are on the crystal's structure and ground state.", "The gap in r²SCAN is typically 20 to 30% too narrow, by our tests.", "With spin–orbit coupling a gap in r²SCAN is usually too narrow, so it needn't be nearer the real one than the gap without."], "caution": "Some of these results are doubtful; see the notes after them.", "values": {"host_band_gap_eV": 3.48, "stable_charges": [1, 0], "further_charges_may_be_stable": true, "transition_levels": [{"charges": "+1/0", "above_valence_band_eV": null, "below_conduction_band_eV": null}]}, "structure": {"cell": {"a": 7.435, "b": 11.167, "c": 11.184}, "sites": [["Rb", "4a", 0, 0, 0], ["Rb", "4e", 0, 0.25, 0.7221], ["Pt", "4c", 0.25, 0.25, 0.25], ["C", "8g", 0.25, 0.0727, 0.25], ["C", "8i", 0.2373, 0.25, 0.0733], ["N", "8g", 0.25, 0.5315, 0.25], ["N", "8i", 0.2206, 0.25, 0.9699]], "relaxed_in": "r²SCAN", "starting_structure": "a measured one from the Crystallography Open Database"}, "ground_state": {"method": "r²SCAN", "program": "our DFT code", "energy_above_hull_meV_per_atom": 0, "magnetic_order": "none"}, "notes_on_the_results": {"notes": ["VASP then ran HSE06 on two of the defect's structures and on the perfect cell, with the atoms held. Those are the states that were stable in r²SCAN or might become so, and the hybrid hasn't tested any other charge. The valence-band top is the perfect cell's highest level, moved by r²SCAN's step from its k-point to the true top, and the gap of 3.5 eV is HSE06's by our DFT code. These values leave out spin–orbit coupling, which narrows the ground state's gap by 0.19 eV.", "As the Fermi level rises through the gap, the defect's charge goes from +1 to 0. (+1/0) isn't settled: at a charge of 0, not every starting structure settled in the search for a distortion that traps its electron. It isn't known whether the defect can turn negative.", "Counting from the valence-band top, the study from r²SCAN's energies, in the same gap, has (+1/0) at 3.10 eV. That study's energy at a charge of 0 isn't plain r²SCAN's, whose self-interaction tends to spread a carrier. The trapped electron's energy is taken from its orbital, as calculated in the same structure without that carrier. Not all of that study's levels are settled.", "At a charge of +1, it has 8 N at 2.70 to 3.12 Å, where Rb had 8 N at 2.99 to 3.22 Å.", "In HSE06 some of the charge is in a band at a charge of 0, so that state is left out.", "With self-interaction taken out, the study in r²SCAN traps an electron 0.38 eV from the conduction-band bottom, at a charge of 0. Methods can differ by half an eV or more on such a carrier, even on one structure.", "At a charge of −1 the extra electrons spread widely from each of the search's usual starting structures that settled in PBEsol, whose conduction band lies too low. So four distorted starting structures were relaxed again at a k-point where that band lies 0.12 eV higher. None gave a settled structure with those electrons localised in the gap. A DX centre isn't ruled out.", "These further numbers aren't settled. A state at a charge of 0 isn't counted, since some of the charge is in a band. If it is counted, then by HSE06's own states, at +1 and 0, (+1/0) lies 0.13 eV inside the conduction band. The energy of so spread an electron depends on the cell. At its one k-point, the perfect crystal's lowest empty level lies 0.27 eV above the conduction-band bottom, and the electron gains up to 0.09 eV by exchange with itself.", "No starting structure put a second electron into the first one's distortion, so a state with two may lie lower than any here, which would deepen its level or add one."], "on_the_method": {"known_error": "Twenty donors' levels were 0.13 eV from measured ones on average, but the eight deeper than 0.1 eV were 0.3 off and the worst 1.2."}}, "run_times": {"this_property": ["Our DFT code, HSE06 single point with band energies (22 atoms, 3×3×3 k-mesh, bands at 1 k-point): 1.8 min on 16 vCPUs (AMD EPYC).", "Our DFT code, r²SCAN single point with band energies (22 atoms, 45 k-points, bands at 4 k-points): 14 s on 4 vCPUs (AMD EPYC).", "Our DFT code, r²SCAN DFPT Γ-point phonons, permittivity and Born charges with their ground state (22 atoms, 32 k-points, further k-points of its own for the field's response): 7 s on one H100 GPU.", "pydefect, finite-size charge corrections, 17 runs: 2 s each on 4 vCPUs (AMD EPYC), summing to 34 s.", "Its runs, timed or not, include those on the perfect crystal, and the semilocal search for the defect's structures."]}}